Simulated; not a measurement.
{"material": "amorphous SiO₂/largely crystalline HfO₂ with an oxide layer of 75% Al and 25% B", "family": "dipole layers between amorphous silica and largely crystalline hafnia", "design": {"dopant": "Al", "codopant": "B", "share": 25}, "added_cations_1e14_per_cm2": {"Al": 5.44, "B": 1.81}, "method": "Learned potentials made this structure. NEP89 quenched the two films, and PET-MAD relaxed them, and then, with every mass set to 25 u, melted the middle of the stack at 5000 K, held it at 3200 K for 4.5 ps, cooled it to 1400 K in 9 ps and then to 100 K, and relaxed it. r²SCAN at 500 eV (PAW, Γ point, dipole correction) then relaxed it for up to 12 steps, towards 0.12 eV/Å. Atoms tagged 0 stayed where the potentials put them, and those tagged 2 moved as one body. The undoped stacks' and crystalline oxides' values were calculated beforehand in the DFT code, with the same PAW files. A threshold shift is the vacuum step of a blank, which is the same stack with a layer of HfO₂, less this stack's.", "check_against_measurements": "This method missed its check: for six elements, differences between mean shifts were 0.32 V off, where 0.25 was allowed and predicting no change gives 0.44. That supports a large change's direction, and not its size. The other quantities are unchecked. Measured with Al alone, in other stacks: +40 mV for each 10¹⁴/cm² (Suarez-Segovia et al., IEEE Electron Device Letters), and +0.12 V for 0.56 nm of its oxide (Zheng et al., IEEE Transactions on Electron Devices, 2022). No measured shift was compared for B.", "limits": "There is no silicon channel, gate metal or fixed charge, and the layer was put at the interface by hand. The potentials have no explicit long-range electrostatics. PET-MAD's energies favour large dipoles more than r²SCAN's do, so it probably exaggerates differences between layers. The slab's free faces can set its gap. The melt's height is fixed by an assumed volume for each oxide, which the added thickness mostly repeats.", "note": "This is one small glass. Its step scatters from glass to glass by 0.6 to 1.2 V, depending on the layer, so only the mean of many is a prediction. A state's shares are as the DFT code divides it among the atoms, and another division would give other shares.", "zero_of_the_shifts": "The blank only adds HfO₂ to HfO₂, which should shift nothing, yet its vacuum step lies 0.26 ± 0.05 V from that of the stack with no layer, for an unknown cause. So the zero of these shifts is unsure by about that much, and those from the blank were mostly more negative than the measured ones.", "threshold_shift_of_all_cells_V": {"mean": 0.13, "standard_error": 0.077, "cells": 128, "mean_from_the_stack_with_no_layer": 0.394}, "r2SCAN": {"vacuum_step_hafnia_less_silica_eV": -0.641, "slab_gap_eV": 3.906, "highest_filled_state_shares": {"Si": 0.0, "O": 0.93, "Hf": 0.07, "Al": 0.0, "B": 0.0}, "lowest_empty_state_shares": {"Si": 0.03, "O": 0.54, "Hf": 0.35, "Al": 0.06, "B": 0.02}, "threshold_shift_V": -0.21, "largest_force_left_eV_per_angstrom": 0.109, "dopants": {"Al": {"effective_coordination_number": 3.96, "oxygen_bond_angstrom": 1.787, "share_of_its_oxygens_on_Si": 0.39, "share_of_its_oxygens_on_Hf": 0.39}, "B": {"effective_coordination_number": 2.95, "oxygen_bond_angstrom": 1.376, "share_of_its_oxygens_on_Si": 0.5, "share_of_its_oxygens_on_Hf": 0.17}}, "Si_O_Si_bridges": 42, "oxygens_on_one_Si": 12, "O_O_bonds": 0}, "structure_from_the_learned_potentials": {"cell_angstrom": [10.5, 10.5, 29.0], "elements": "Si O Si O O O O O O Si O O O O Si Si O Si O Si O O O O Si O Si Si O O Si O O Si Si Si O O O Si O Si O O O Si Si Si Si O O O O O O O O O O O Si Si O O Si O O Si O O O O O O O Hf Hf O O Hf O O O Hf O O Hf O Hf O O Hf O Hf O O Hf Hf O O Hf O O Hf O O O O Hf Hf Hf O O O O O Hf O Hf O O O O O O O O Hf Hf O O O Hf Hf Hf O O O O O O Hf Hf O Al O O O Al Al O Al Al O O O O B O O B Al O O", "tags": "00010100001101010001111001111001111101100101001000011001000111011110001111212111112121212121211111221211212122221112212222211211122122121222122211111111111111111111", "positions_angstrom": [[9.522, 5.212, 6.697], [1.116, 10.161, 7.907], [8.882, 2.516, 6.69], [2.336, 8.918, 11.878], [2.77, 6.05, 5.864], [3.575, 6.702, 17.815], [8.828, 3.955, 5.913], [6.67, 3.954, 9.263], [2.35, 8.626, 5.982], [1.227, 9.735, 6.318], [1.58, 6.771, 13.091], [1.39, 3.713, 19.393], [7.623, 1.512, 6.423], [4.825, 8.047, 10.542], [9.323, 7.994, 6.637], [3.153, 4.46, 9.465], [2.025, 3.406, 5.602], [4.542, 7.228, 9.148], [2.175, 1.933, 7.653], [2.723, 10.453, 11.558], [8.524, 0.893, 11.25], [0.587, 1.847, 9.652], [1.707, 0.576, 12.734], [5.944, 7.46, 8.329], [6.15, 8.318, 6.949], [4.248, 0.473, 11.844], [8.746, 7.07, 12.105], [9.947, 7.751, 9.74], [2.579, 0.3, 9.988], [8.635, 5.38, 8.065], [1.447, 2.0, 6.195], [6.706, 9.756, 10.658], [6.057, 2.272, 11.055], [5.996, 8.57, 11.55], [0.367, 3.25, 10.524], [8.599, 6.372, 14.88], [1.71, 0.561, 5.475], [4.113, 3.162, 9.71], [4.749, 8.193, 15.647], [3.375, 7.465, 6.433], [9.518, 6.581, 5.854], [5.344, 1.586, 12.296], [7.717, 8.217, 6.529], [4.057, 5.783, 9.806], [3.365, 7.484, 8.058], [2.111, 4.739, 6.578], [1.133, 7.784, 11.946], [8.258, 4.146, 9.04], [6.875, 0.624, 7.589], [3.033, 4.495, 7.874], [9.944, 7.774, 8.143], [7.242, 7.664, 11.998], [0.39, 2.898, 12.101], [5.924, 9.937, 7.041], [8.842, 2.826, 8.288], [9.388, 9.222, 10.179], [4.935, 7.755, 5.978], [0.576, 4.932, 7.077], [10.242, 9.147, 5.948], [0.941, 7.489, 10.339], [8.159, 10.236, 10.094], [5.655, 2.739, 9.585], [5.98, 1.523, 8.581], [9.016, 6.661, 10.531], [5.046, 9.397, 14.506], [9.407, 4.008, 10.257], [5.302, 8.885, 12.997], [1.67, 0.915, 8.805], [10.326, 1.927, 6.318], [8.086, 10.448, 8.434], [1.699, 4.21, 10.164], [3.895, 0.012, 14.549], [6.4, 10.033, 15.175], [10.209, 9.104, 17.886], [1.439, 4.701, 23.521], [10.238, 7.648, 19.382], [8.444, 6.146, 21.991], [10.203, 1.126, 17.991], [4.978, 8.932, 19.556], [8.572, 10.307, 18.32], [6.551, 3.981, 17.912], [7.108, 9.036, 17.629], [6.687, 2.311, 21.515], [10.305, 2.546, 19.426], [1.432, 2.258, 23.458], [7.335, 7.361, 15.08], [3.188, 3.554, 23.097], [8.731, 3.665, 19.072], [6.689, 3.561, 23.101], [2.805, 9.1, 17.637], [4.942, 9.952, 23.517], [3.205, 2.549, 19.318], [10.186, 7.553, 21.5], [1.594, 5.277, 17.752], [8.284, 1.173, 19.858], [8.32, 6.406, 19.736], [7.147, 1.317, 15.382], [1.362, 10.354, 18.298], [6.692, 10.28, 21.704], [8.445, 9.958, 23.515], [6.579, 2.449, 19.336], [3.192, 5.025, 21.705], [1.966, 6.485, 16.038], [3.26, 7.966, 19.44], [10.189, 10.28, 21.694], [3.354, 4.072, 17.853], [3.187, 2.304, 21.51], [2.512, 1.501, 17.568], [4.942, 0.895, 21.995], [10.192, 8.807, 23.083], [1.44, 0.892, 21.983], [10.181, 2.307, 21.504], [0.89, 3.781, 16.692], [10.178, 6.12, 17.976], [8.468, 8.947, 19.801], [8.44, 2.265, 23.467], [4.942, 6.143, 21.994], [4.929, 3.727, 19.81], [3.194, 8.806, 23.088], [6.702, 7.559, 21.509], [3.196, 7.552, 21.505], [3.194, 10.276, 21.697], [4.936, 4.704, 23.525], [5.013, 6.422, 19.929], [1.541, 6.452, 19.714], [1.442, 7.51, 23.453], [1.436, 8.982, 19.788], [8.279, 5.241, 17.917], [4.959, 5.155, 18.379], [8.452, 7.515, 23.466], [6.691, 5.031, 21.712], [6.483, 6.604, 17.697], [8.44, 0.899, 21.989], [1.441, 6.138, 21.987], [6.669, 7.929, 19.443], [4.935, 2.261, 23.471], [1.538, 1.158, 19.902], [4.947, 7.511, 23.464], [8.441, 4.709, 23.522], [10.191, 5.025, 21.701], [4.966, 1.287, 19.654], [6.697, 8.808, 23.093], [10.188, 3.555, 23.093], [1.443, 9.952, 23.508], [1.07, 7.227, 14.719], [9.936, 7.192, 15.166], [6.802, 1.1, 13.035], [1.133, 1.36, 14.971], [1.974, 2.521, 16.191], [2.164, 10.444, 14.451], [7.429, 1.306, 17.312], [3.061, 7.868, 16.4], [0.368, 1.708, 13.325], [5.642, 2.453, 15.336], [4.608, 2.641, 13.244], [3.313, 2.999, 15.188], [9.041, 1.329, 13.592], [8.148, 1.112, 12.544], [1.901, 8.82, 15.055], [8.423, 5.127, 15.919], [4.463, 2.703, 14.63], [6.462, 7.934, 16.417], [10.035, 8.098, 12.421], [8.672, 5.948, 13.266]]}, "structure_after_r2SCAN": {"cell_angstrom": [10.5, 10.5, 29.0], "elements": "Si O Si O O O O O O Si O O O O Si Si O Si O Si O O O O Si O Si Si O O Si O O Si Si Si O O O Si O Si O O O Si Si Si Si O O O O O O O O O O O Si Si O O Si O O Si O O O O O O O Hf Hf O O Hf O O O Hf O O Hf O Hf O O Hf O Hf O O Hf Hf O O Hf O O Hf O O O O Hf Hf Hf O O O O O Hf O Hf O O O O O O O O Hf Hf O O O Hf Hf Hf O O O O O O Hf Hf O Al O O O Al Al O Al Al O O O O B O O B Al O O", "tags": "00010100001101010001111001111001111101100101001000011001000111011110001111212111112121212121211111221211212122221112212222211211122122121222122211111111111111111111", "positions_angstrom": [[9.522, 5.212, 6.697], [1.116, 10.161, 7.907], [8.882, 2.516, 6.69], [2.417, 8.88, 11.787], [2.77, 6.05, 5.864], [3.867, 6.61, 17.61], [8.828, 3.955, 5.913], [6.67, 3.954, 9.263], [2.35, 8.626, 5.982], [1.227, 9.735, 6.318], [1.73, 6.656, 12.914], [1.739, 3.655, 19.267], [7.623, 1.512, 6.423], [4.878, 8.035, 10.532], [9.323, 7.994, 6.637], [3.156, 4.456, 9.467], [2.025, 3.406, 5.602], [4.542, 7.228, 9.148], [2.175, 1.933, 7.653], [2.811, 10.414, 11.49], [8.608, 0.896, 11.202], [0.594, 1.834, 9.657], [1.812, 0.536, 12.668], [5.944, 7.46, 8.329], [6.15, 8.318, 6.949], [4.343, 0.411, 11.76], [8.845, 7.009, 12.021], [10.02, 7.768, 9.72], [2.634, 0.306, 9.937], [8.635, 5.38, 8.065], [1.447, 2.0, 6.195], [6.803, 9.716, 10.645], [6.138, 2.234, 11.007], [6.096, 8.517, 11.506], [0.376, 3.238, 10.53], [8.816, 6.259, 14.72], [1.71, 0.561, 5.475], [4.126, 3.166, 9.723], [4.986, 8.118, 15.514], [3.375, 7.465, 6.433], [9.518, 6.581, 5.854], [5.433, 1.521, 12.23], [7.717, 8.217, 6.529], [4.053, 5.786, 9.803], [3.365, 7.484, 8.058], [2.111, 4.739, 6.578], [1.242, 7.722, 11.844], [8.258, 4.146, 9.04], [6.875, 0.624, 7.589], [3.033, 4.495, 7.874], [9.944, 7.774, 8.143], [7.332, 7.586, 11.934], [0.437, 2.864, 12.1], [5.924, 9.937, 7.041], [8.842, 2.826, 8.288], [9.491, 9.246, 10.158], [4.935, 7.755, 5.978], [0.576, 4.932, 7.077], [10.242, 9.147, 5.948], [1.031, 7.466, 10.238], [8.235, 10.229, 10.074], [5.663, 2.739, 9.579], [5.98, 1.523, 8.581], [9.092, 6.647, 10.444], [5.205, 9.383, 14.447], [9.413, 3.99, 10.26], [5.43, 8.871, 12.939], [1.67, 0.915, 8.805], [10.326, 1.927, 6.318], [8.086, 10.448, 8.434], [1.701, 4.201, 10.159], [4.033, -0.026, 14.487], [6.567, 10.019, 15.083], [10.516, 9.025, 17.671], [1.764, 4.63, 23.295], [10.54, 7.592, 19.168], [8.769, 6.074, 21.765], [10.511, 1.042, 17.782], [5.286, 8.864, 19.313], [8.88, 10.241, 18.113], [6.873, 3.914, 17.72], [7.427, 8.96, 17.411], [7.012, 2.239, 21.289], [10.644, 2.49, 19.195], [1.757, 2.186, 23.232], [7.579, 7.283, 14.888], [3.513, 3.482, 22.871], [9.056, 3.6, 18.884], [7.014, 3.489, 22.876], [3.071, 8.994, 17.42], [5.267, 9.88, 23.292], [3.534, 2.468, 19.115], [10.511, 7.482, 21.274], [1.885, 5.182, 17.637], [8.614, 1.104, 19.638], [8.622, 6.341, 19.514], [7.285, 1.318, 15.263], [1.66, 10.263, 18.106], [7.017, 10.209, 21.478], [8.77, 9.886, 23.289], [6.905, 2.373, 19.124], [3.517, 4.953, 21.48], [2.242, 6.334, 15.844], [3.579, 7.89, 19.23], [10.514, 10.208, 21.468], [3.647, 3.989, 17.647], [3.512, 2.232, 21.284], [2.809, 1.402, 17.373], [5.267, 0.823, 21.769], [10.517, 8.735, 22.858], [1.765, 0.82, 21.757], [10.506, 2.236, 21.278], [1.044, 3.64, 16.697], [10.477, 6.065, 17.772], [8.784, 8.885, 19.587], [8.765, 2.194, 23.241], [5.267, 6.071, 21.768], [5.237, 3.656, 19.593], [3.518, 8.734, 22.862], [7.027, 7.487, 21.283], [3.52, 7.48, 21.279], [3.519, 10.205, 21.471], [5.261, 4.632, 23.3], [5.329, 6.354, 19.701], [1.858, 6.373, 19.486], [1.766, 7.438, 23.227], [1.743, 8.903, 19.594], [8.593, 5.162, 17.74], [5.264, 5.067, 18.162], [8.777, 7.443, 23.24], [7.016, 4.959, 21.486], [6.78, 6.532, 17.486], [8.765, 0.827, 21.763], [1.766, 6.066, 21.761], [6.974, 7.858, 19.23], [5.26, 2.189, 23.245], [1.853, 1.086, 19.682], [5.272, 7.439, 23.238], [8.766, 4.637, 23.296], [10.516, 4.953, 21.475], [5.29, 1.212, 19.432], [7.022, 8.736, 22.868], [10.512, 3.483, 22.867], [1.768, 9.88, 23.282], [1.303, 7.084, 14.57], [10.168, 7.052, 14.994], [6.89, 1.049, 12.966], [1.252, 1.246, 14.91], [2.122, 2.423, 16.087], [2.306, 10.352, 14.369], [7.67, 1.258, 17.16], [3.312, 7.733, 16.222], [0.464, 1.639, 13.293], [5.728, 2.402, 15.257], [4.707, 2.589, 13.152], [3.385, 2.969, 15.038], [9.124, 1.27, 13.551], [8.229, 1.075, 12.496], [2.109, 8.69, 14.884], [8.656, 5.002, 15.726], [4.558, 2.654, 14.533], [6.724, 7.865, 16.233], [10.146, 8.029, 12.329], [8.829, 5.826, 13.109]]}, "run_times": ["melt and quench of 2 cells with the learned potential PET-MAD, 64 runs (164 atoms): 2,180 to 7,327 s each on 4 vCPUs (AMD EPYC, Intel Xeon).", "r²SCAN relaxation, 128 runs (164 atoms): 112 to 1,046 s each on 16 vCPUs (AMD EPYC, Intel Xeon).", "HSE06 single point, 4 runs (164 atoms): 366 to 703 s each on 16 vCPUs (AMD EPYC)."]}